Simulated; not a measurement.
{"formula": "Ba3Bi5", "space_group": "Fdd2", "property": "orbital make-up of the electronic states", "method": {"name": "r²SCAN+rVV10, with Löwdin's projections of the states", "program": "our DFT code", "known_error": "In our tests on 61 crystals, our DFT code and VASP agreed within 0.05 eV on a centre and 1 point on a share nine times in ten, but another choice of orbitals often changes a share by 10 to 60% of itself, and typically moves a centre by 0.1 eV, or by 0.3 for an early metal's d and 0.7 for a metal's p."}, "notes": ["Our DFT code projects the states on free atoms' orbitals, made orthogonal by Löwdin's method, and our own script averages over energy, so counts and shares are approximate.", "A shell's centre is the mean energy of the middle 80% of its filled states, over all its element's atoms, and its marks are the means around their 10% and 90% points. Its count includes its share of the bonds, so a formally empty shell has one too.", "Energies are from the Fermi level, and states are counted down to −17 eV. A shell may have gaps between its marks, so its centre is a mean and needn't be a level. Weight in a distant band can pull a mark far out, and the centre too.", "Densities of states are of both spins, and are converged to about 5%, except beside narrow peaks and in dips. Those at the Fermi level are averaged over about 0.1 eV, so beside a steep edge they take in its tail.", "The rest of the states lies in shells that aren't named, such as most elements' outer s, or in no orbital, as between the atoms. Most metals' empty p shells aren't projected on, so their neighbours' counts and shares take in part of that weight.", "The empty d shell of Ba is projected on for the shares, and not for the counts.", "The d shell of Ba is wide enough to take in part of the neighbours' states, so its weight at the Fermi level can be too high.", "These states are calculated without spin–orbit coupling, which would split Ba 5p and Bi 6p."], "structure": {"cell": {"a": 7.11, "b": 21.784, "c": 15.981}, "sites": [["Ba", "8a", 0, 0, 0], ["Ba", "16b", 0.0331, 0.1673, 0.5124], ["Bi", "8a", 0, 0, 0.4416], ["Bi", "16b", 0.0274, 0.1598, 0.0887], ["Bi", "16b", 0.0893, 0.1948, 0.9025]], "relaxed_in": "r²SCAN+rVV10", "starting_structure": "a calculated one from the Alexandria database"}, "values": {"filled_shells": {"Ba 5p": {"electrons_per_atom": 6.0, "centre_eV": -14.12, "lower_mark_eV": -14.3, "upper_mark_eV": -13.7}, "Bi 6s": {"electrons_per_atom": 1.9, "centre_eV": -10.7, "lower_mark_eV": -12.1, "upper_mark_eV": -7.8}, "Bi 6p": {"electrons_per_atom": 3.9, "centre_eV": -2.26, "lower_mark_eV": -5.1, "upper_mark_eV": -0.8}}, "states_at_the_fermi_level_per_eV_per_atom": 0.38, "mean_states_per_eV_per_atom_in_ranges_from_the_fermi_level": {"−1.5 to 0 eV": 0.55, "−0.3 to 0 eV": 0.37, "0 to 0.3 eV": 0.36, "0 to 1.5 eV": 0.46}, "shares_at_the_fermi_level_percent": {"Bi 6p": 67, "Ba 5d": 21, "Bi 6s": 7, "the rest": 5}, "states_at_the_fermi_level_per_eV_per_atom_of_its_element": {"Ba 5d": 0.22, "Bi 6s": 0.046, "Bi 6p": 0.41}}, "ground_state": {"method": "r²SCAN+rVV10", "program": "our DFT code", "energy_above_hull_meV_per_atom": 2, "magnetic_order": "none"}, "notes_on_the_results": {"notes": ["Within 1.5 eV of the Fermi level the density of states, per eV and atom and averaged over about 0.1 eV, is highest (1.03) at −1.25 eV. It stays above half of that from −2.78 to −0.68 eV, which reaches beyond those 1.5 eV. Within 1.5 eV of the Fermi level it is lowest (0.090) at −0.45 eV."]}, "run_times": {"this_property": ["Our DFT code, r²SCAN+rVV10 single point with density of states, 2 runs (16 atoms, 6×6×6 k-mesh, 11×11×11 k-mesh for the density of states): 4.5 min each on 16 vCPUs (AMD EPYC).", "Of these, the runs added for the analysis of the shells (methods run: r²SCAN+rVV10) used 72 vCPU-minutes.", "Of these, the runs added for the analysis of the Fermi level (methods run: r²SCAN+rVV10) used 71 vCPU-minutes.", "A calculation may also rest on runs that weren't added for it."]}}